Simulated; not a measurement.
{"formula": "Cu4HfS4", "space_group": "I-42m", "property": "Pockels effect", "method": {"name": "r²SCAN perturbation theory for χ⁽²⁾, the Raman tensors, the Born charges and the vibrations at Γ, in a clamped cell at 0 K and at low optical frequency", "program": "The DFT code, with our own scripts for combining those by Veithen, Gonze and Ghosez's formula", "known_error": "In our tests on ten bulk crystals with gaps over 1.5 eV in r²SCAN, a main entry was typically 16% from the measured one and 0.6 to 1.3 times it, but three or four times off against films of AlN and GaN, and other entries were rougher."}, "notes": ["r is in Voigt's notation, with x, y and z along a, b and c. Symmetry gives the entries that aren't listed, and all change sign in the inverted crystal.", "Each largest value is over all polarisations of the light and directions of the field. The field's sense, which isn't given, is the one that makes r positive, and its parts' signs follow that.", "A field E changes the refractive index n by −n³rE/2.", "Copper's filled 3d levels lie too high in r²SCAN, which often makes the gap far too narrow, so the electrons' response may be several times too large.", "The values leave out spin–orbit coupling.", "The remaining notes are on the crystal's structure and ground state.", "r²SCAN puts Cu's and Ag's filled d levels too high, so such a compound's gap is typically 0.6 to 1.1 eV too narrow, and can close."], "values": {"largest_r_pm_per_V": 3.11, "largest_n3r_pm_per_V": 65.9, "largest_n3r_over_the_permittivity_along_the_field_pm_per_V": 7.28, "of_the_largest_r": {"light_polarised": "at θ = 53° from z and φ = 45° from x", "field": "at θ = 58° from z and φ = 45° from x", "electrons_part_pm_per_V": 4.05, "ions_part_pm_per_V": -0.94, "clamped_permittivity_along_the_field": 9.06, "vibrations_that_give_most": [{"frequency_cm-1": 405, "part_pm_per_V": -0.27, "kinetic_energy": "86% on S and 12% on Hf"}, {"frequency_cm-1": 199, "part_pm_per_V": -0.21, "kinetic_energy": "81% on S and 19% on Cu"}, {"frequency_cm-1": 157, "part_pm_per_V": -0.16, "kinetic_energy": "68% on Cu and 24% on Hf"}]}, "r_pm_per_V": {"r41": 2.75, "r63": 2.56}, "electrons_parts_pm_per_V": {"r41": 3.54, "r63": 3.45}, "ions_parts_pm_per_V": {"r41": -0.79, "r63": -0.89}, "refractive_indices_for_light_polarised": {"across c": 2.78, "along c": 2.745}}, "structure": {"cell": {"a": 5.525, "c": 10.73}, "sites": [["Cu", "4c", 0, 0.5, 0], ["Cu", "4e", 0, 0, 0.2596], ["Hf", "2a", 0, 0, 0], ["S", "8i", 0.2501, 0.2501, 0.3724]], "relaxed_in": "r²SCAN", "starting_structure": "a calculated one from the Alexandria database"}, "ground_state": {"method": "r²SCAN", "program": "dft", "energy_above_hull_meV_per_atom": 57, "magnetic_order": "none"}, "notes_on_the_results": {"notes": ["The electrons' response keeps r²SCAN's own gap, which is about 2.0 eV on its k-mesh, though a mesh can miss the band edges. The cell is clamped, as above its acoustic resonances, so the part that a piezoelectric strain adds is left out.", "The product n³r is largest for about the same light and field as r.", "The ratio of n³r to the clamped permittivity along the field is largest for about the same light and field as r."]}, "run_times": {"this_property": ["r²SCAN DFPT Raman tensors and χ⁽²⁾ with their ground state (9 atoms, 4×4×4 k-mesh, 7×7×7 k-mesh for the density and further k-points of its own for the field's response): 2.8 min on 16 vCPUs (Intel Xeon).", "r²SCAN DFPT Γ-point phonons, permittivity and Born charges with their ground state (9 atoms, 5×5×5 k-mesh, further k-points of its own for the field's response): 30 s on 16 vCPUs (AMD EPYC).", "Together these used 53 vCPU-minutes."]}}